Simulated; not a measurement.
{"formula": "ScTiFe2", "space_group": "P4/mmm", "property": "magnetic ordering temperature, exchange couplings and magnons", "method": {"name": "r²SCAN linear response, with a classical Monte Carlo", "program": "The DFT code and UppASD 6.0.2"}, "notes": ["The spins are turned slightly, with all the electrons free to relax, and the energy is mapped on E = −Σ J e·e over pairs of unit vectors, so a positive J favours parallel spins.", "The Curie–Weiss temperature is much rougher than an ordering temperature, and can have the wrong sign where couplings compete.", "A coupling's neighbours are the number of such pairs that an atom of its first site has, on average.", "The remaining notes are on the crystal's structure and ground state.", "r²SCAN puts the magnetic metals Cr, Fe and Co too low in energy beside many of their compounds, so one that has been made can seem unstable, most of all where that element is among its competing phases.", "r²SCAN can give a metal moments that are too large, or that the real one lacks, and can choose the wrong order."], "caution": "Some of these results are doubtful; see the notes after them.", "values": {"curie_temperature_K": 1130, "mean_field_temperature_K": 1610, "curie_weiss_temperature_K": 1610, "model_keeps_the_order": true, "magnon_bandwidth_meV": 1280, "spin_wave_stiffness_meV_Å2": 1400, "exchange_stiffness_pJ_per_m": 22, "mean_spins_with_what_they_induce_μB": {"Fe": 1.22}, "chief_couplings": [{"pair": "Fe–Fe", "distance_Å": 2.67, "neighbours": 1, "J_meV": 138.8}, {"pair": "Fe–Fe", "distance_Å": 3.15, "neighbours": 4, "J_meV": 51.9}, {"pair": "Fe–Fe", "distance_Å": 3.54, "neighbours": 1, "J_meV": 44.7}, {"pair": "Fe–Fe", "distance_Å": 4.13, "neighbours": 4, "J_meV": 0.26}, {"pair": "Fe–Fe", "distance_Å": 4.45, "neighbours": 4, "J_meV": -5.0}, {"pair": "Fe–Fe", "distance_Å": 5.69, "neighbours": 4, "J_meV": -4.1}, {"pair": "Fe–Fe", "distance_Å": 6.21, "neighbours": 2, "J_meV": 8.7}, {"pair": "Fe–Fe", "distance_Å": 6.3, "neighbours": 4, "J_meV": 10.3}]}, "structure": {"cell": {"a": 3.149, "c": 6.207}, "sites": [["Sc", "1a", 0, 0, 0], ["Ti", "1b", 0, 0, 0.5], ["Fe", "2h", 0.5, 0.5, 0.2848]], "relaxed_in": "r²SCAN", "starting_structure": "a calculated one from the Alexandria database"}, "ground_state": {"method": "r²SCAN", "program": "dft", "energy_above_hull_meV_per_atom": 138, "magnetic_order": "ferrimagnetic"}, "notes_on_the_results": {"notes": ["In this calculation it is a metal. The moments on Sc (0.69 μB) and Ti (1.13 μB) count as induced, and not as spins. Induced moments are by Hirshfeld's partitioning.", "All of one atom's couplings add up to: Fe +417 meV. The model fades them out between 12 and 24 Å, and each sum is of the faded ones, though the chief couplings are given whole.", "In the model this order is stable against every small turn, so no spiral, canting or other order lies lower.", "The magnons are from linear spin-wave theory without anisotropy. The higher magnons would be broadened by the electrons' spin flips.", "The response is on a k-mesh of 1,600 points, with a smearing of 0.1 eV.", "A metal's distant couplings converge slowly. In our test on 142 metals of up to 16 atoms, by the force theorem, a k-mesh 1.5 times as fine, with the couplings faded out by 36 Å, changed the mean-field temperature by a median 1%. It changed those stiffnesses and magnon speeds that we would give as values by a median 3%, and one in ten by over 14%, and it reversed the order's stability against small turns in 9 of the metals."]}, "run_times": {"this_property": ["r²SCAN single point (4 atoms, 216 k-points, spin-polarised, light settings): 7 s on 4 vCPUs (Intel Xeon).", "r²SCAN single point with exchange couplings (4 atoms, 1,600 k-points, spin-polarised): 4.1 min on 4 vCPUs (Intel Xeon).", "UppASD, classical Heisenberg Monte Carlo temperature scan with the model's ground state and spin waves (2 spins and 1,882 couplings per cell, supercells of some thousands of spins): 5.3 min on 4 vCPUs (AMD EPYC).", "Together these used 38 vCPU-minutes."]}}